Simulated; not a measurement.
{"formula": "SrLa2Se3", "space_group": "P-3m1", "property": "electric field gradients and quadrupole couplings", "method": {"name": "r²SCAN+rVV10", "program": "dft", "known_error": "In our tests on 74 crystals, 83 quadrupole couplings of various elements lay typically 10% from the measured ones, and within 25% four times in five, though small ones can be far off."}, "notes": ["The gradients are for atoms at rest. Vzz is the tensor's principal value of largest size. A coupling is the size of eQVzz/h, for the isotope's tabulated quadrupole moment Q (Stone, IAEA, INDC(NDS)-0833, 2021). A site's number counts its element's sites in the structure's order."], "caution": "Some of these results are doubtful; see the notes after them.", "values": {"sites": {"Sr": {"Vzz_1e21_V_per_m2": -0.39, "asymmetry": 0.0, "isotope": "87Sr", "quadrupole_coupling_size_MHz": 2.89, "highest_NQR_line_MHz": 0.482}, "La": {"Vzz_1e21_V_per_m2": 0.22, "asymmetry": 0.0, "Vzz_axis": "along c", "isotope": "139La", "quadrupole_coupling_size_MHz": 1.12, "highest_NQR_line_MHz": 0.239}, "Se1": {"Vzz_1e21_V_per_m2": 0.74, "asymmetry": 0.0}, "Se2": {"Vzz_1e21_V_per_m2": -0.34, "asymmetry": 0.0}}}, "structure": {"cell": {"a": 4.328, "c": 10.649}, "sites": [["Sr", "1a", 0, 0, 0], ["La", "2d", "1/3", "2/3", 0.3436], ["Se", "1b", 0, 0, 0.5], ["Se", "2d", "1/3", "2/3", 0.8296]], "relaxed_in": "r²SCAN+rVV10", "starting_structure": "a calculated one from the Open Quantum Materials Database"}, "ground_state": {"method": "r²SCAN+rVV10", "program": "dft", "energy_above_hull_meV_per_atom": 18, "magnetic_order": "none"}, "notes_on_the_results": {"notes": ["At La, a coarser mesh of k-points changes the gradient by 8%.", "At Sr, Se1 and Se2, a coarser mesh of k-points may change the gradient by up to a quarter, or by 0.04 × 10²¹ V/m² where it is small."]}, "run_times": {"this_property": ["r²SCAN+rVV10 single point with electric field gradients, 2 runs (6 atoms): 8 s (1,125 k-points) and 15 s (2,888 k-points) on 16 vCPUs (AMD EPYC)."]}}